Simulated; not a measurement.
{"material": "amorphous Ti₆₃Al₂₈P₉", "family": "amorphous metals", "design": {"base": "Ti", "second": "Al", "second_percent": 28, "third": "P", "third_percent": 9, "fourth": null, "fourth_percent": 0}, "nominal_atomic_percent": {"Al": 28.0, "P": 9.0, "Ti": 63.0}, "method": "One cell of this glass, which learned potentials quenched from the melt and DFT then relaxed. One cell's values scatter about the glass's. So fast a quench leaves more disorder than a real glass has, and the composition may really crystallise or unmix. VASP then calculated the cells in r²SCAN at one k-point, without spin. A cell counts as relaxed if no force is over 0.15 eV/Å. For the moduli, our DFT code relaxed the atoms of this cell further, to a tolerance of 0.01 eV/Å, in r²SCAN at one k-point, at VASP's volume and with spin treated as in VASP. No atom moved by more than 0.03 Å. Our DFT code then relaxed the atoms again under each of six strains, at ±1%. A cell gives no moduli if an atom then moves by over 0.15 Å. One k-point is coarse for a metal, so a finer mesh could move the moduli either way. The moduli are Voigt's averages, an upper bound. Neighbours are counted within the mean of their solid-angle shells (but within 0.4 Å of the sum of their covalent radii for a pair of B or P with B, Si, P or Ge), and their means are over the atoms. The mean bond length averages each kind of bond's median. The formation energy is from the elements' crystals and molecules, whose runs had their own cutoff and k-meshes, with no correction.", "check_against_measurements": {"summary": "Against measurements on amorphous metals, this method's mean error, and its root-mean-square error in a change, were: density 3% high and 9% (31 cases); Young's modulus 9% low and 17% (58 cases, and 2 with no value). Over amorphous materials of all sorts, they were 1% high and 2% for 50 bond lengths, and 1% high and 13% for 53 coordination numbers. No formation energy or thermal conductivity was compared. Magnetisations were compared almost only for alloys rich in Fe, Co and Ni. The spins start parallel, so a dilute alloy can keep a moment here and really be no ferromagnet, as Co₄₅Y₅₅ did, with 0.12 T. Moduli for which DFT relaxed the atoms under strain, as here, weren't compared with measurements. In those that were, a learned potential proposed how the atoms shift, which relaxes them less fully, and so gives stiffer values. So this record's method is probably further below measured moduli, on average, than that comparison shows.", "properties": {"density": {"bar": "missed, with an error in a change of 9%, against a bar of 5.5% and 80% for predicting no change", "least_change_taken_as_resolved": "10%"}, "Young's modulus": {"bar": "unchecked", "least_change_taken_as_resolved": "22%"}}}, "atoms_in_the_cell": {"Al": 29, "P": 9, "Ti": 65}, "density_g_per_cm3": 4.131, "youngs_modulus_gpa": 116.863, "mean_coordination": 12.019, "mean_bond_length_angstrom": 2.844, "formation_energy_ev_per_atom": -0.375, "bulk_modulus_gpa": 117.171, "shear_modulus_gpa": 43.809, "failures": [], "structure_from_the_learned_potential": {"cubic_cell_side_angstrom": 11.904, "positions_angstrom": {"Al": [[10.216, 9.926, 7.728], [10.976, 5.178, 2.677], [8.962, 7.586, 0.73], [8.268, 2.635, 3.434], [3.721, 8.342, 2.64], [3.001, 7.841, 9.713], [9.71, 7.571, 5.939], [7.323, 8.581, 4.879], [1.384, 6.193, 2.172], [0.456, 6.642, 9.254], [1.522, 2.137, 10.382], [7.223, 5.952, 8.816], [2.484, 4.328, 8.913], [8.306, 10.045, 0.08], [3.248, 0.695, 11.635], [1.002, 10.822, 6.758], [9.063, 0.6, 8.273], [8.887, 9.763, 2.948], [10.875, 0.311, 6.263], [11.064, 9.139, 0.121], [7.916, 8.317, 7.758], [3.869, 0.029, 7.149], [3.469, 10.81, 4.878], [2.176, 5.796, 11.315], [10.192, 10.887, 10.282], [0.644, 10.364, 2.334], [7.831, 3.839, 7.474], [11.447, 2.564, 5.083], [10.593, 3.065, 7.495]], "P": [[6.117, 4.08, 0.256], [3.915, 4.196, 3.662], [6.003, 0.472, 10.059], [4.504, 2.25, 6.677], [4.777, 6.0, 6.089], [10.258, 4.051, 0.123], [7.516, 4.93, 3.967], [6.457, 6.546, 0.532], [5.201, 0.77, 2.607]], "Ti": [[5.633, 6.362, 3.559], [11.296, 7.994, 2.604], [8.318, 5.052, 1.74], [9.891, 0.334, 3.856], [9.76, 7.965, 9.887], [6.564, 3.059, 9.993], [8.224, 2.702, 0.603], [5.887, 3.224, 2.575], [0.532, 4.819, 6.98], [5.106, 4.357, 7.943], [0.04, 6.428, 4.859], [4.036, 5.479, 1.44], [5.979, 3.678, 5.354], [0.298, 8.098, 6.974], [9.942, 5.74, 8.009], [0.552, 9.383, 9.488], [5.669, 10.709, 0.171], [9.654, 4.621, 5.205], [10.683, 2.545, 2.271], [4.494, 8.059, 0.054], [3.061, 9.287, 7.369], [2.878, 10.066, 11.191], [1.682, 8.315, 0.588], [8.279, 11.074, 5.899], [9.212, 3.012, 9.757], [2.651, 6.625, 7.285], [2.094, 11.655, 9.163], [5.217, 7.637, 8.09], [6.569, 8.556, 1.919], [4.078, 1.866, 9.175], [5.699, 1.583, 0.301], [11.304, 6.392, 0.015], [10.997, 9.81, 4.796], [2.806, 6.375, 4.452], [8.716, 1.881, 5.91], [7.615, 0.242, 2.026], [0.848, 3.811, 0.75], [3.712, 3.468, 11.395], [3.333, 2.442, 1.897], [3.015, 4.124, 6.063], [7.518, 10.481, 9.188], [5.93, 10.49, 3.672], [4.725, 10.397, 9.327], [6.863, 8.161, 10.588], [3.618, 1.708, 4.395], [11.642, 4.156, 9.859], [10.94, 1.707, 11.425], [5.857, 10.093, 6.687], [1.593, 8.868, 4.451], [1.664, 1.922, 7.107], [8.215, 0.682, 10.984], [0.705, 11.324, 11.538], [4.995, 5.744, 10.425], [1.411, 3.765, 3.616], [6.276, 0.946, 4.937], [6.542, 1.201, 7.748], [1.005, 0.348, 4.256], [10.342, 11.694, 1.29], [8.88, 6.929, 3.502], [7.257, 6.171, 6.09], [4.594, 8.32, 5.193], [3.255, 11.138, 2.085], [11.614, 0.887, 8.862], [8.332, 5.387, 11.056], [1.018, 1.2, 1.591]]}}, "structure_relaxed_by_dft": {"cubic_cell_side_angstrom": 11.881, "positions_angstrom": {"Al": [[10.128, 9.731, 7.734], [10.877, 5.323, 2.513], [9.089, 7.632, 0.801], [8.061, 2.557, 3.435], [4.013, 8.587, 2.65], [3.094, 7.873, 9.512], [9.763, 7.265, 5.965], [7.628, 8.686, 5.175], [1.336, 6.154, 2.059], [0.472, 6.531, 9.178], [1.614, 2.197, 10.417], [7.07, 5.818, 8.779], [2.46, 4.382, 8.943], [8.325, 10.037, 0.016], [3.435, 0.538, 11.342], [0.758, 10.557, 7.114], [9.044, 0.571, 8.273], [9.016, 9.777, 2.885], [10.843, 0.239, 6.301], [11.188, 9.265, 0.224], [7.974, 8.11, 7.84], [3.564, 0.015, 7.01], [3.807, 10.694, 4.735], [2.223, 6.061, 11.296], [10.383, 10.972, 10.266], [0.273, 10.56, 2.661], [7.76, 3.813, 7.381], [11.603, 2.422, 5.074], [10.489, 3.203, 7.408]], "P": [[6.176, 4.077, 0.169], [3.832, 4.103, 3.54], [5.967, 0.408, 9.989], [4.458, 2.191, 6.585], [4.764, 5.918, 5.973], [10.256, 4.124, 0.172], [7.48, 4.916, 3.928], [6.331, 6.489, 0.508], [5.106, 0.617, 2.519]], "Ti": [[5.569, 6.242, 3.361], [11.327, 7.997, 2.73], [8.204, 5.115, 1.692], [9.886, 0.385, 3.836], [9.779, 8.088, 9.988], [6.558, 3.044, 9.889], [8.234, 2.683, 0.571], [5.751, 3.12, 2.448], [0.532, 4.831, 6.981], [5.002, 4.32, 7.851], [0.11, 6.205, 4.763], [3.968, 5.384, 1.369], [5.898, 3.615, 5.242], [0.331, 7.94, 6.868], [9.813, 5.713, 8.157], [0.576, 9.212, 9.57], [5.609, 10.64, 0.359], [9.646, 4.48, 5.046], [10.466, 2.739, 2.35], [4.479, 8.123, 11.84], [3.107, 9.243, 7.109], [2.677, 9.948, 11.215], [1.722, 8.562, 1.19], [8.287, 11.192, 5.957], [9.168, 3.014, 9.694], [2.681, 6.592, 7.187], [1.949, 11.658, 9.243], [5.277, 7.669, 7.962], [6.722, 8.467, 1.837], [4.085, 1.867, 9.053], [5.708, 1.569, 0.256], [11.333, 6.487, 11.829], [10.858, 9.661, 5.003], [2.846, 6.454, 4.303], [8.778, 1.892, 5.902], [7.563, 0.209, 1.932], [0.899, 3.802, 0.714], [3.815, 3.484, 11.279], [3.102, 2.225, 1.659], [2.927, 4.113, 5.916], [7.526, 10.374, 9.15], [6.198, 10.336, 3.625], [4.586, 10.374, 9.346], [6.932, 8.068, 10.577], [3.535, 1.673, 4.322], [11.592, 4.086, 9.827], [10.919, 1.759, 11.444], [5.847, 10.165, 6.647], [1.693, 8.959, 4.365], [1.731, 2.078, 7.241], [8.208, 0.675, 10.872], [0.87, 11.6, 0.04], [4.927, 5.764, 10.347], [1.32, 3.849, 3.504], [6.193, 0.87, 4.879], [6.529, 1.162, 7.635], [1.347, 11.868, 4.823], [10.164, 0.015, 1.211], [8.786, 7.026, 3.504], [7.236, 6.134, 6.046], [4.881, 8.212, 5.131], [2.966, 11.145, 2.095], [11.548, 1.242, 8.834], [8.386, 5.485, 10.982], [0.659, 1.322, 2.327]]}}, "run_times": ["tight r²SCAN relaxation in our DFT code, 6 runs (97 to 103 atoms): 24 to 141 s each on 16 vCPUs (AMD EPYC, Intel Xeon).", "r²SCAN relaxations in our DFT code at a strain of each sign, 23 runs (97 to 103 atoms): 47 to 202 s each on 16 vCPUs (AMD EPYC, Intel Xeon)."]}